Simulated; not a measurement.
{"formula": "Fe2CuGa", "space_group": "P4/mmm", "property": "plasma frequency and Fermi velocity", "method": {"name": "r²SCAN", "program": "The DFT code and BoltzTraP2 26.3.1", "known_error": "In our tests on 28 metals, its plasma frequencies missed the measured ones by 13% in the median and were mostly too high, most of all in the magnets Fe and FeSn, at 1.7 and 2.6 times the measured."}, "notes": ["BoltzTraP2 interpolated the bands from 364 irreducible k-points. The sums over the Fermi surface are at 300 K, without spin–orbit coupling. The plasma frequency is Drude's, unscreened. All electrons are taken to have one mean free path λ, which isn't calculated. Correlations that make electrons heavier are left out.", "These are the figures of the magnetic order that is given, and can change much with that order.", "The remaining notes are on the crystal's structure and ground state.", "r²SCAN puts the magnetic metals Cr, Fe and Co too low in energy beside many of their compounds, so one that has been made can seem unstable, most of all where that element is among its competing phases.", "r²SCAN can give a metal moments that are too large, or that the real one lacks, and can choose the wrong order."], "structure": {"cell": {"a": 3.551, "c": 3.873}, "sites": [["Fe", "2e", 0, 0.5, 0.5], ["Cu", "1a", 0, 0, 0], ["Ga", "1c", 0.5, 0.5, 0]], "relaxed_in": "r²SCAN", "starting_structure": "a calculated one from the Alexandria database"}, "values": {"plasma_frequency_eV": 6.03, "rms_fermi_velocity_1e5_m_per_s": 6.26, "resistivity_times_mean_free_path_1e-16_ohm_m2": 10.1, "lowest_plasma_frequency_eV": 5.81, "highest_plasma_frequency_eV": 6.45, "resistivity_times_mean_free_path_along_best_axis_1e-16_ohm_m2": 9.93, "resistivity_times_mean_free_path_along_worst_axis_1e-16_ohm_m2": 10.2, "spin_polarisation_of_current_percent": 58}, "ground_state": {"method": "r²SCAN", "program": "dft", "energy_above_hull_meV_per_atom": 56, "magnetic_order": "ferromagnetic"}, "notes_on_the_results": {"notes": ["The plasma frequency is 5.81 eV in the ab plane and 6.45 along c, with a root mean square of 6.03.", "The resistivity times λ is 10.2 × 10⁻¹⁶ Ω m² in the ab plane and 9.93 along c, with a harmonic mean of 10.1.", "The mean plasma frequency is 5.35 eV for the majority spin and 2.78 eV for the minority spin, which add in squares. In these sums the two spins have 0.14 and 0.29 states per eV and atom, with root-mean-square velocities of 9.67 and 3.52 × 10⁵ m/s. With one relaxation time, the current's spin polarisation is 58%, in favour of the majority spin."]}, "run_times": {"this_property": ["r²SCAN single point with band energies (4 atoms, 4,056 k-points, bands at 147 k-points, spin-polarised): 24 s on 4 vCPUs (Intel Xeon).", "r²SCAN single point with band energies, 2 runs (4 atoms, 4,056 k-points, spin-polarised): 12 s (bands at 364 k-points) and 13 s (bands at 320 k-points) on 16 vCPUs.", "BoltzTraP2, band interpolation and Boltzmann transport, 2 runs (4 atoms, 8 bands): 14 s (364 irreducible k-points) and 15 s (147 irreducible k-points) on 4 vCPUs (AMD EPYC).", "Together these used 10 vCPU-minutes."]}}